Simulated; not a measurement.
{"formula": "MgZr3Ru2", "space_group": "P4/mmm", "property": "Bader charges", "method": {"name": "r²SCAN, with Bader's analysis of the density", "program": "our DFT code", "known_error": "In our tests on over 100 crystals, our DFT code's and VASP's mean charges of an element differed by 0.01 e in the median, and by about 0.3 e at most, in perchlorates, where our DFT code's match a calculation with all the electrons."}, "notes": ["Sites are numbered by element in the order of the structure's list, and are given only where an element's atoms differ by 0.05 e or more.", "A Bader charge is not an oxidation state: in a salt it's usually smaller, and in an alloy it also counts how the atoms share the space.", "Our own script averages the atoms' charges, and gives any maximum of the density on a bond between two like atoms of a non-metal or metalloid to those atoms.", "Electrons between the atoms, as in an electride, count as an atom's unless the density has a maximum there."], "values": {"mean_charges_e": {"Mg": 1.35, "Zr": 1.07, "Ru": -1.81}, "charges_of_unlike_sites_e": {"Zr1": 1.54, "Zr2": 0.84}, "mean_basin_volumes_Å3": {"Mg": 6.9, "Zr": 17.0, "Ru": 23.7}, "electrons_outside_the_atoms_per_formula_unit": 0.95}, "structure": {"cell": {"a": 3.296, "c": 10.3}, "sites": [["Mg", "1a", 0, 0, 0], ["Zr", "1d", 0.5, 0.5, 0.5], ["Zr", "2h", 0.5, 0.5, 0.1878], ["Ru", "2g", 0, 0, 0.3414]], "relaxed_in": "r²SCAN", "starting_structure": "a calculated one from the Alexandria database"}, "ground_state": {"method": "r²SCAN", "program": "our DFT code", "energy_above_hull_meV_per_atom": 63, "magnetic_order": "none"}, "notes_on_the_results": {"notes": ["The density has maxima away from the nuclei, whose 0.95 electrons per formula unit belong to no atom.", "The basins leave out 6% of the cell, where the density is under 0.001 electrons per bohr³ or belongs to no atom."]}, "run_times": {"this_property": ["Our DFT code, r²SCAN single point with Bader charges (6 atoms, 768 k-points): 16 s on 4 vCPUs (AMD EPYC)."]}}